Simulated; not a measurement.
{"step": "cyclo[C(CH2CH3)(Si)CHCHCHCH]* → (EtCp)* + Si*", "abbreviations": {"EtCp": "ethylcyclopentadienyl, C7H9"}, "face": "CoSi₂(110)", "about": "Part of a network of reactions for the thermal atomic layer deposition of CoSi2 on itself. The slab was cut from the crystal at rev-vdW-DF2's lattice (a = 5.349 Å), and is 7.6 Å thick, with its lowest 60% of atoms held and Co and Si outermost. In rev-vdW-DF2 its surface energy is 16% above that of the lowest face that was tried, (111), at chemical potentials midway between those of the film's equilibria with its two neighbouring solids. In rev-vdW-DF2's tests of this slab with Cl, CO and an adatom, a finer k-mesh than the energies' moved an energy of adsorption by up to 0.03 eV (1.8%), a wider cell (where the site was the same) by 0.02 eV (1.3%), and more held layers by 0.03 eV (1.8%), where the percentages are of those energies' mean size.", "method": "Plane-wave PAW DFT in our DFT code. rev-vdW-DF2 made the structures and vibrations, from starts that learned potentials proposed, and r²SCAN+rVV10, optB88-vdW and RPBE are single points on those structures. optB88-vdW is close kin to rev-vdW-DF2, so their agreement shows little, and RPBE has no dispersion, so it binds large fragments too weakly. A star marks what is adsorbed. Each fragment is alone in its cell on a clean face, where a film that grows is crowded and rough. Energies are electronic, with no zero-point energy unless they say so. The slab is Co30Si60, with its lowest 54 atoms held, in a cell of 1.21 nm² by 27.5 Å, with a dipole correction. Its k-mesh is 2×2 shifted for structures and 3×3 shifted for energies, which are extrapolated from a Gaussian smearing of 0.2 eV. Each energy had a search for lower electronic states. rev-vdW-DF2's also tested for a magnet, and the other methods have spin only where it found one. Wavenumbers are with the slab held still, so by the reduced mass the stretch of a bond to one of its atoms is too low, by up to about half where that atom is much the lighter. Reactants and products are each at their lowest found, and apart, from runs that aren't among those timed here. Atoms count as bonded within 1.22 times the sum of their covalent radii plus 0.1 Å, and hollows of different stacking aren't told apart.", "search": "The learned potential PET-MAD began 36 scans and 80 guesses with the bonds half made, and refined the lowest, which it also tried at 24 other places. Another learned potential climbed from 32 copies of the lowest tops. DFT tried 4 of the lowest paths, and a lower one may exist. Moves between sites and conformers are taken to be faster than the step. One calculator jumped between all these structures, which is the likely cause of any warning on its trajectory's energy.", "known_errors": ["Against 15 barriers of small molecules on Ru, Rh, Ir and NiAl, derived from measurements (three are those of functionals that match molecular beams, one of them RPBE), the mean absolute error was 0.41 eV (46% of the mean size) in rev-vdW-DF2, 0.50 (55%) in r²SCAN+rVV10, 0.35 (39%) in optB88-vdW and 0.16 (18%) in RPBE. On average rev-vdW-DF2 put the 7 from the gas 0.56 eV (77%) too low, the 5 splittings on the surface 0.29 eV (31%) too low and the 3 recombinations 0.28 eV (22%) too high. In rev-vdW-DF2, 29 differences between them of over 0.2 eV (0.87 on average) were 58% off, and 86% had the right sign. So rev-vdW-DF2 missed our pass mark (0.2 eV and 25%, with differences under 50% off and 85% right in sign). RPBE met it. Trends between faces are barely tested. No measured case had a halogen, a precursor or a large ligand, or was on Mo or a silicide.", "A random 162 steps were searched again on PET-MAD alone, about three times as hard and from another seed. In rev-vdW-DF2 its top was over 0.1 eV lower (about 14% of a typical barrier) in 24, and that much higher in 11. Only 10 of the lower ones were converged saddles that lead to the products, and those were at most 0.5 eV lower.", "As a test of the program alone, VASP made r²SCAN+rVV10 single points on the same structures for 1099 steps of smaller fragments without spin. Its barriers differed from our DFT code's by a mean 0.004 eV (0.6% of their mean size), and by at most 0.03."], "outcome": "The top is a saddle that was converged on DFT's forces, with a negative curvature along its mode. DFT relaxations from its two sides gave the structures before and after it. Those could stop at 0.05 eV/Å, so either may be a shelf and no true minimum.", "top_above_the_reactants_eV": {"rev-vdW-DF2": 0.65, "r²SCAN+rVV10": 0.8, "optB88-vdW": 0.62, "RPBE": 0.78, "range": "0.18 eV, 25% of their mean size (0.18 eV without RPBE)"}, "reaction_energy_eV": {"rev-vdW-DF2": 0.0, "r²SCAN+rVV10": -0.1, "optB88-vdW": -0.02, "RPBE": 0.22, "range": "0.32 eV, of values near zero (0.10 eV without RPBE)", "signs": "differ, but only by RPBE's"}, "rates": {"about": "By transition-state theory, at kT/h over the highest in free energy of the top and the two sides, with no tunnelling, diffusion or count of equivalent paths. Where two fragments meet, a constant is per site, and is to be multiplied by both coverages. The adsorbate's atoms vibrate harmonically on a rigid slab, with imaginary modes and those under 50 cm⁻¹ raised to that, which understates the entropy of what is loosely bound.", "°C": [200, 300, 400], "forward": {"rev-vdW-DF2_zero_point_change_to_the_top_eV": -0.06, "rev-vdW-DF2_prefactor_over_the_top_at_300_°C_per_s": "4.0e+12", "log10_rate_constant_per_s": {"rev-vdW-DF2": [6.4, 7.5, 8.3], "r²SCAN+rVV10": [4.8, 6.2, 7.2], "optB88-vdW": [6.6, 7.7, 8.4], "RPBE": [4.9, 6.3, 7.3], "range": [1.8, 1.5, 1.2], "range_without_RPBE": [1.8, 1.5, 1.2]}}, "backward": {"rev-vdW-DF2_zero_point_change_to_the_top_eV": -0.02, "rev-vdW-DF2_prefactor_over_the_top_at_300_°C_per_s": "1.1e+13", "log10_rate_constant_per_s": {"rev-vdW-DF2": [6.3, 7.5, 8.4], "r²SCAN+rVV10": [3.7, 5.3, 6.5], "optB88-vdW": [6.4, 7.6, 8.4], "RPBE": [7.3, 8.3, 9.0], "range": [3.6, 3.0, 2.5], "range_without_RPBE": [2.7, 2.3, 1.9]}}}, "in_rev-vdW-DF2": {"apart": {"cyclo[C(CH2CH3)(Si)CHCHCHCH]*": "Si to 2 Co and 4 Si", "(EtCp)*": "C to 1 Co and 1 Si (×2); C to 1 Co", "Si*": "Si to 2 Co and 2 Si"}, "along_the_path": {"before": {"eV_against_the_top_on_the_structures_mesh": -0.65, "parting_C8–Si9_Å": 1.96, "bonded": "Si to 2 Co and 4 Si; C to 1 Co"}, "top": {"eV_against_the_top_on_the_structures_mesh": 0.0, "parting_C8–Si9_Å": 2.6, "bonded": "Si to 1 Co and 3 Si; C to 1 Si; C to 1 Co"}, "after": {"eV_against_the_top_on_the_structures_mesh": -0.66, "parting_C8–Si9_Å": 4.05, "bonded": "Si to 2 Co and 4 Si; C to 1 Co (×2); C to 1 Si"}}, "at_the_top": {"bonds_to_the_slab_Å": {"Si9–Si(s)": [2.51, 2.71, 2.81], "Si9–Co(s)": [2.53], "C14–Si(s)": [2.0], "C16–Co(s)": [2.19]}, "own_bonds_Å": {"C1–C5": 1.53, "C5–C8": 1.51, "C8–C10": 1.44, "C10–C12": 1.38, "C12–C14": 1.47, "C8–C16": 1.44, "C14–C16": 1.51}, "bader_charge_e": -0.33, "bader_charges_e": {"C1": 0.03, "C5": 0.06, "C8": -0.08, "Si9": 0.21, "C10": -0.04, "C12": -0.05, "C14": -0.51, "C16": -0.15}, "work_function_eV": {"clean": 5.09, "with_it": 4.26}, "d_band_centre_of_the_bonded_atoms_when_clean_eV": -1.17, "largest_move_of_a_slab_atom_Å": 0.3, "wavenumbers_cm-1": "115i 39 62 77 103 123 139 159 193 240 247 269 307 419 552 600 610 730 753 784 795 845 877 899 936 965 987 1039 1051 1067 1148 1175 1238 1250 1276 1337 1362 1387 1419 1445 1449 1453 2886 2922 2934 2941 3005 3020 3045 3093 3118", "structure_Å": "C1 0.00 0.00 4.97; H2 0.56 -0.69 5.62; H3 0.73 0.56 4.36; H4 -0.53 0.72 5.61; C5 -0.98 -0.78 4.09; H6 -1.69 -1.32 4.74; H7 -0.45 -1.57 3.52; C8 -1.81 0.05 3.14; Si9 0.15 0.47 1.48; C10 -2.22 1.41 3.34; H11 -1.67 2.14 3.94; C12 -3.40 1.65 2.67; H13 -3.94 2.60 2.67; C14 -3.82 0.45 1.93; H15 -4.84 0.09 2.12; C16 -2.72 -0.55 2.21; H17 -2.98 -1.60 2.32; Co(s) -1.81 -0.51 0.22; Si(s) -1.35 1.81 -0.02; Si(s) 0.03 -1.82 0.02; Si(s) 1.06 2.67 -0.02; Si(s) -3.75 0.93 -0.01"}}, "run_times": ["a search for a fragment's poses with the learned potential PET-MAD (107 atoms): 921 s on 16 vCPUs (AMD EPYC).", "a search for a step's saddles with the learned potential PET-MAD (107 atoms): 5,367 s on 16 vCPUs (AMD EPYC).", "rev-vdW-DF2 search for a saddle and its ends in our DFT code, with the learned potential PET-MAD choosing the steps, 2 runs (107 atoms): 2,193 to 3,570 s each on 16 vCPUs (Intel Xeon).", "rev-vdW-DF2 relaxation of a slab in our DFT code (90 atoms): 25 s on 16 vCPUs (AMD EPYC).", "rev-vdW-DF2 single point on a slab in our DFT code, with a search for lower electronic states, 3 runs (90 to 107 atoms): 54 to 657 s each on 16 vCPUs (Intel Xeon).", "r²SCAN+rVV10 single point on a slab in our DFT code, with a search for lower electronic states, 2 runs (90 to 107 atoms): 158 to 262 s each on 16 vCPUs (AMD EPYC, Intel Xeon).", "optB88-vdW single point on a slab in our DFT code, with a search for lower electronic states, 2 runs (90 to 107 atoms): 86 to 299 s each on 16 vCPUs (AMD EPYC, Intel Xeon).", "RPBE single point on a slab in our DFT code, with a search for lower electronic states, 2 runs (90 to 107 atoms): 62 to 65 s each on 16 vCPUs (AMD EPYC).", "searches for saddles and their ends with a learned potential, and not DFT (107 atoms): 26 s on one shared H100.", "rev-vdW-DF2 force constants of an adsorbate by finite differences in our DFT code, 3 runs (107 atoms): 790 to 1,626 s each on 16 vCPUs (AMD EPYC, Intel Xeon)."]}